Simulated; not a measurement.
{"formula": "YCo4Al", "space_group": "F-43m", "property": "electric field gradients and quadrupole couplings", "method": {"name": "r²SCAN", "program": "dft", "known_error": "In our tests on 74 crystals, none a known magnet or with a U, 83 quadrupole couplings lay typically 10% from the measured ones, but small ones can be far off, and in four salts with nearly degenerate d orbitals Fe's Mössbauer splittings were mostly 1.6 to 3 times too large."}, "notes": ["The gradients are for atoms at rest. Vzz is the tensor's principal value of largest size. A coupling is the size of eQVzz/h, for the isotope's tabulated quadrupole moment Q (Stone, IAEA, INDC(NDS)-0833, 2021).", "The gradients are those of the magnetic state, whose order, uneven filling of the orbitals or slight distortion can give a site a gradient or an asymmetry that the structure's symmetry forbids. Where it makes a site's atoms differ, the largest is given. An NQR line leaves out the hyperfine field of that order, which would split it.", "The remaining notes are on the crystal's structure and ground state.", "r²SCAN puts the magnetic metals Cr, Fe and Co too low in energy beside many of their compounds, so one that has been made can seem unstable, most of all where that element is among its competing phases.", "r²SCAN can give a metal moments that are too large, or that the real one lacks, and can choose the wrong order."], "caution": "The crystal's structure or ground state is in some doubt; see the notes after the results.", "values": {"sites": {"Y": {"Vzz_1e21_V_per_m2": 0.0}, "Co": {"Vzz_1e21_V_per_m2": -2.76, "asymmetry": 0.0, "Vzz_axis": "along ⟨111⟩", "isotope": "59Co", "quadrupole_coupling_size_MHz": 28.1, "highest_NQR_line_MHz": 6.02}, "Al": {"Vzz_1e21_V_per_m2": 0.0}}}, "structure": {"cell": {"a": 6.942}, "sites": [["Y", "4a", 0, 0, 0], ["Co", "16e", 0.6247, 0.6247, 0.6247], ["Al", "4c", 0.25, 0.25, 0.25]], "relaxed_in": "r²SCAN", "starting_structure": "a calculated one from the Alexandria database"}, "ground_state": {"method": "r²SCAN", "program": "dft", "energy_above_hull_meV_per_atom": 122, "magnetic_order": "ferromagnetic"}, "notes_on_the_results": {"notes": ["Among the atoms of Co, Vzz lies along 4 different directions.", "By Löwdin's projections, Co's d orbitals hold 7.76 electrons, and dxy + dx²−y² − (dxz + dyz)/2 − dz² is +0.13, with z along the axis of Vzz. These counts move charge from anions to cations, so they compare only between sites with like neighbours, and to about 0.03 electron. A positive imbalance makes Vzz more positive, but uneven p orbitals, which aren't counted, often outweigh it.", "The remaining notes are on the crystal's structure and ground state.", "Another structure of this formula, one from the Materials Project in space group P-6m2, lies 45 meV per atom below the crystal."]}, "run_times": {"this_property": ["r²SCAN single point with electric field gradients (6 atoms, 17×17×17 k-mesh, spin-polarised): 35 s on 16 vCPUs (Intel Xeon).", "r²SCAN single point with electric field gradients (6 atoms, 13×13×13 k-mesh, spin-polarised): 1.8 min on 4 vCPUs (Intel Xeon).", "r²SCAN single point (6 atoms, 1,024 k-points, spin-polarised): 67 s on 4 vCPUs (Intel Xeon).", "Together these used 21 vCPU-minutes."]}}